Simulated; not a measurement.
{"formula": "HfNiPtCu", "space_group": "I-4m2", "property": "Bader charges", "method": {"name": "r²SCAN, with Bader's analysis of the density", "program": "our DFT code", "known_error": "In our tests on over 100 crystals, our DFT code's and VASP's mean charges of an element differed by 0.01 e in the median, and by about 0.3 e at most, in perchlorates, where our DFT code's match a calculation with all the electrons."}, "notes": ["A Bader charge is not an oxidation state: in a salt it's usually smaller, and in an alloy it also counts how the atoms share the space.", "Our own script averages the atoms' charges, and gives any maximum of the density on a bond between two like atoms of a non-metal or metalloid to those atoms.", "Electrons between the atoms, as in an electride, count as an atom's unless the density has a maximum there.", "The values leave out spin–orbit coupling."], "structure": {"cell": {"a": 3.871, "c": 7.649}, "sites": [["Hf", "2a", 0, 0, 0], ["Ni", "2c", 0, 0.5, 0.25], ["Pt", "2d", 0, 0.5, 0.75], ["Cu", "2b", 0, 0, 0.5]], "relaxed_in": "r²SCAN", "starting_structure": "a calculated one from the Alexandria database"}, "values": {"mean_charges_e": {"Hf": 1.77, "Ni": -0.29, "Pt": -1.31, "Cu": -0.16}, "mean_basin_volumes_Å3": {"Hf": 12.1, "Ni": 12.8, "Pt": 20.0, "Cu": 12.4}}, "ground_state": {"method": "r²SCAN", "program": "our DFT code", "energy_above_hull_meV_per_atom": 39, "magnetic_order": "none"}, "run_times": {"this_property": ["Our DFT code, r²SCAN single point with Bader charges (4 atoms, 3,456 k-points): 40 s on 4 vCPUs (AMD EPYC)."]}}